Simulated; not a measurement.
{"step": "SiCl2OCH(CH2N(CH3)2)(CH3)* → SiClOCH(CH2N(CH3)2)(CH3)* + Cl*", "face": "NiSi(111)", "about": "Part of a network of reactions for the thermal atomic layer deposition of NiSi on itself. The slab was cut from the crystal at rev-vdW-DF2's lattice (a = 5.156, b = 3.364, c = 5.600 Å), and is 8.2 Å thick, with its lowest 57% of atoms held and Ni and Si outermost. In rev-vdW-DF2 it had the lowest surface energy, by only 1 to 3%, of 39 endings of 9 low-index faces that aren't polar, each in its smallest cell, at chemical potentials midway between those of the film's equilibria with its two neighbouring solids. In rev-vdW-DF2's tests of this slab with Cl, CO and an adatom, a finer k-mesh than the energies' moved an energy of adsorption by up to 0.01 eV (0.8%), a wider cell (where the site was the same) by 0.009 eV (0.7%), and more held layers by 0.03 eV (2.3%), where the percentages are of those energies' mean size.", "method": "Plane-wave PAW DFT in our DFT code. rev-vdW-DF2 made the structures and vibrations, from starts that learned potentials proposed, and r²SCAN+rVV10, optB88-vdW and RPBE are single points on those structures. optB88-vdW is close kin to rev-vdW-DF2, so their agreement shows little, and RPBE has no dispersion, so it binds large fragments too weakly. A star marks what is adsorbed. Each fragment is alone in its cell on a clean face, where a film that grows is crowded and rough. Energies are electronic, with no zero-point energy unless they say so. The slab is Ni56Si64, with its lowest 68 atoms held, in a cell of 1.54 nm² by 27.5 Å, with a dipole correction. Its k-mesh is 2×2 shifted for structures and 3×3 shifted for energies, which are extrapolated from a Gaussian smearing of 0.2 eV. Each energy had a search for lower electronic states. rev-vdW-DF2's also tested for a magnet, and the other methods have spin only where it found one. Wavenumbers are with the slab held still, so by the reduced mass the stretch of a bond to one of its atoms is too low, by up to about half where that atom is much the lighter. Reactants and products are each at their lowest found, and apart, from runs that aren't among those timed here. Atoms count as bonded within 1.22 times the sum of their covalent radii plus 0.1 Å, and hollows of different stacking aren't told apart.", "search": "The learned potential PET-MAD began 18 scans and 40 guesses with the bonds half made, and refined the lowest, which it also tried at 24 other places. Another learned potential climbed from 32 copies of the lowest tops. DFT tried 4 of the lowest paths, and a lower one may exist. Moves between sites and conformers are taken to be faster than the step. One calculator jumped between all these structures, which is the likely cause of any warning on its trajectory's energy.", "known_errors": ["Against 15 barriers of small molecules on Ru, Rh, Ir and NiAl, derived from measurements (three are those of functionals that match molecular beams, one of them RPBE), the mean absolute error was 0.41 eV (46% of the mean size) in rev-vdW-DF2, 0.50 (55%) in r²SCAN+rVV10, 0.35 (39%) in optB88-vdW and 0.16 (18%) in RPBE. On average rev-vdW-DF2 put the 7 from the gas 0.56 eV (77%) too low, the 5 splittings on the surface 0.29 eV (31%) too low and the 3 recombinations 0.28 eV (22%) too high. In rev-vdW-DF2, 29 differences between them of over 0.2 eV (0.87 on average) were 58% off, and 86% had the right sign. So rev-vdW-DF2 missed our pass mark (0.2 eV and 25%, with differences under 50% off and 85% right in sign). RPBE met it. Trends between faces are barely tested. No measured case had a halogen, a precursor or a large ligand, or was on Mo or a silicide.", "A random 162 steps were searched again on PET-MAD alone, about three times as hard and from another seed. In rev-vdW-DF2 its top was over 0.1 eV lower (about 14% of a typical barrier) in 24, and that much higher in 11. Only 10 of the lower ones were converged saddles that lead to the products, and those were at most 0.5 eV lower.", "As a test of the program alone, VASP made r²SCAN+rVV10 single points on the same structures for 1099 steps of smaller fragments without spin. Its barriers differed from our DFT code's by a mean 0.004 eV (0.6% of their mean size), and by at most 0.03."], "outcome": "The top is a saddle that was converged on DFT's forces, with a negative curvature along its mode. DFT relaxations from its two sides gave the structures before and after it. Those could stop at 0.05 eV/Å, so either may be a shelf and no true minimum.", "top_above_the_reactants_eV": {"r²SCAN+rVV10": 0.17, "optB88-vdW": 0.2, "RPBE": 0.15}, "reaction_energy_eV": {"rev-vdW-DF2": -0.58, "r²SCAN+rVV10": -0.72, "optB88-vdW": -0.59, "RPBE": -0.68, "range": "0.14 eV, 22% of their mean size (0.14 eV without RPBE)", "signs": "agree"}, "rates": {"about": "By transition-state theory, at kT/h over the highest in free energy of the top and the two sides, with no tunnelling, diffusion or count of equivalent paths. Where two fragments meet, a constant is per site, and is to be multiplied by both coverages. The adsorbate's atoms vibrate harmonically on a rigid slab, with imaginary modes and those under 50 cm⁻¹ raised to that, which understates the entropy of what is loosely bound.", "°C": [200, 300, 400], "forward": {"rev-vdW-DF2_zero_point_change_to_the_top_eV": -0.01, "rev-vdW-DF2_prefactor_over_the_top_at_300_°C_per_s": "6.4e+12", "log10_rate_constant_per_s": {"rev-vdW-DF2": [10.9, 11.3, 11.5], "r²SCAN+rVV10": [11.1, 11.4, 11.6], "optB88-vdW": [10.8, 11.1, 11.4], "RPBE": [11.3, 11.6, 11.8], "range": [0.5, 0.5, 0.4], "range_without_RPBE": [0.3, 0.3, 0.2]}}, "backward": {"rev-vdW-DF2_zero_point_change_to_the_top_eV": -0.01, "rev-vdW-DF2_prefactor_over_the_top_at_300_°C_per_s": "6.6e+12", "log10_rate_constant_per_s": {"rev-vdW-DF2": [4.7, 6.1, 7.1], "r²SCAN+rVV10": [3.4, 5.1, 6.3], "optB88-vdW": [4.5, 6.0, 7.0], "RPBE": [4.0, 5.6, 6.7], "range": [1.3, 1.0, 0.8], "range_without_RPBE": [1.3, 1.0, 0.8]}}}, "in_rev-vdW-DF2": {"apart": {"SiCl2OCH(CH2N(CH3)2)(CH3)*": "N to 1 Si; Si to 1 Ni", "SiClOCH(CH2N(CH3)2)(CH3)*": "N to 1 Si; Si to 2 Si", "Cl*": "Cl to 1 Si"}, "along_the_path": {"before": {"eV_against_the_top_on_the_structures_mesh": -0.12, "parting_Si20–Cl22_Å": 2.22, "bonded": "N to 1 Si; Si to 1 Ni and 1 Si; Cl to 1 Si"}, "top": {"eV_against_the_top_on_the_structures_mesh": 0.0, "parting_Si20–Cl22_Å": 2.78, "bonded": "N to 1 Si; Si to 1 Ni; Cl to 1 Si"}, "after": {"eV_against_the_top_on_the_structures_mesh": -0.38, "parting_Si20–Cl22_Å": 3.94, "bonded": "N to 1 Si; Si to 1 Ni and 1 Si; Cl to 1 Si"}}, "at_the_top": {"bonds_to_the_slab_Å": {"N10–Si(s)": [2.13], "Si20–Ni(s)": [2.13], "Cl22–Si(s)": [2.21]}, "own_bonds_Å": {"C1–C5": 1.52, "C5–C7": 1.53, "C7–N10": 1.51, "N10–C11": 1.49, "N10–C15": 1.49, "C5–O19": 1.45, "O19–Si20": 1.65, "Si20–Cl21": 2.08}, "bader_charge_e": -0.41, "bader_charges_e": {"C1": 0.03, "C5": 0.46, "C7": 0.27, "N10": -1.08, "C11": 0.27, "C15": 0.26, "O19": -1.33, "Si20": 1.84, "Cl21": -0.74, "Cl22": -0.71}, "work_function_eV": {"clean": 4.92, "with_it": 4.05}, "d_band_centre_of_the_bonded_atoms_when_clean_eV": -2.01, "largest_move_of_a_slab_atom_Å": 0.16, "wavenumbers_cm-1": "72i 48 52 66 69 83 107 124 145 162 180 207 212 219 245 262 279 306 324 339 371 441 442 489 504 519 749 806 861 881 946 973 991 1027 1076 1090 1112 1143 1172 1205 1263 1314 1325 1355 1370 1385 1406 1415 1424 1429 1438 1439 1446 1459 2866 2912 2927 2931 2958 2963 3004 3014 3024 3038 3048 3059", "structure_Å": "C1 0.00 0.00 3.96; H2 0.97 -0.51 3.96; H3 -0.78 -0.76 3.85; H4 -0.13 0.51 4.93; C5 -0.01 1.01 2.83; H6 0.07 0.50 1.85; C7 -1.20 1.98 2.77; H8 -0.89 2.86 2.18; H9 -1.43 2.33 3.79; N10 -2.49 1.50 2.15; C11 -2.97 0.25 2.79; H12 -3.99 0.04 2.43; H13 -2.97 0.37 3.88; H14 -2.34 -0.60 2.49; C15 -3.49 2.57 2.43; H16 -3.18 3.50 1.95; H17 -3.58 2.72 3.52; H18 -4.47 2.26 2.03; O19 1.16 1.84 3.04; Si20 2.33 2.11 1.91; Cl21 4.07 1.60 2.93; Cl22 2.98 4.81 2.13; Si(s) -2.41 1.18 0.05; Ni(s) 2.11 2.27 -0.21; Si(s) 3.32 4.31 0.01"}}, "notes": ["Whatever has over nine atoms other than H is in a wider cell than the rest. Each energy is taken against its own cell's clean slab."], "run_times": ["a search for a fragment's poses with the learned potential PET-MAD (142 atoms): 941 s on 16 vCPUs (AMD EPYC).", "a search for a step's saddles with the learned potential PET-MAD (142 atoms): 618 s on 16 vCPUs (AMD EPYC).", "rev-vdW-DF2 search for a saddle and its ends in our DFT code, with the learned potential PET-MAD choosing the steps, 2 runs (142 atoms): 732 to 2,987 s each on 16 vCPUs (AMD EPYC, Intel Xeon).", "rev-vdW-DF2 relaxation of a slab in our DFT code (120 atoms): 55 s on 16 vCPUs (AMD EPYC).", "rev-vdW-DF2 single point on a slab in our DFT code, with a search for lower electronic states, 3 runs (120 to 142 atoms): 36 to 989 s each on 16 vCPUs (AMD EPYC, Intel Xeon).", "r²SCAN+rVV10 single point on a slab in our DFT code, with a search for lower electronic states, 2 runs (120 to 142 atoms): 214 to 576 s each on 16 vCPUs (AMD EPYC, Intel Xeon).", "optB88-vdW single point on a slab in our DFT code, with a search for lower electronic states, 2 runs (120 to 142 atoms): 69 to 139 s each on 16 vCPUs (AMD EPYC).", "RPBE single point on a slab in our DFT code, with a search for lower electronic states, 2 runs (120 to 142 atoms): 54 to 153 s each on 16 vCPUs (AMD EPYC, Intel Xeon).", "searches for saddles and their ends with a learned potential, and not DFT (142 atoms): 28 s on one shared H100.", "rev-vdW-DF2 force constants of an adsorbate by finite differences in our DFT code, 4 runs (142 atoms): 709 to 1,664 s each on 16 vCPUs (AMD EPYC, Intel Xeon)."]}